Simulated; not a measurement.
{"step": "CH2OH* → CH2* + OH*", "face": "θ-CuAl₂(001)", "about": "Part of a network of reactions for the thermal atomic layer deposition of CuAl2 on itself. The slab was cut from the crystal at rev-vdW-DF2's lattice (a = 6.044, c = 4.870 Å), and is 7.1 Å thick, with its lowest 55% of atoms held and Al outermost. In rev-vdW-DF2 it had the lowest surface energy of 29 endings of 9 low-index faces that aren't polar, each in its smallest cell, at chemical potentials midway between those of the film's equilibria with its two neighbouring solids. In rev-vdW-DF2's tests of this slab with Cl, CO and an adatom, a finer k-mesh than the energies' moved an energy of adsorption by up to 0.07 eV (5.8%), a wider cell (where the site was the same) by 0.02 eV (1.8%), and more held layers by 0.10 eV (8.0%), where the percentages are of those energies' mean size. The film is taken to be this form of the crystal, though it may grow in another, or be amorphous.", "method": "Plane-wave PAW DFT in our DFT code. rev-vdW-DF2 made the structures and vibrations, from starts that learned potentials proposed, and r²SCAN+rVV10, optB88-vdW and RPBE are single points on those structures. optB88-vdW is close kin to rev-vdW-DF2, so their agreement shows little, and RPBE has no dispersion, so it binds large fragments too weakly. A star marks what is adsorbed. Each fragment is alone in its cell on a clean face, where a film that grows is crowded and rough. Energies are electronic, with no zero-point energy unless they say so. The slab is Al64Cu24, with its lowest 48 atoms held, in a cell of 1.46 nm² by 22.5 Å, with a dipole correction. Its k-mesh is 3×3 for structures and 3×3 for energies, which are extrapolated from a Gaussian smearing of 0.2 eV. Each energy had a search for lower electronic states. rev-vdW-DF2's also tested for a magnet, and the other methods have spin only where it found one. Wavenumbers are with the slab held still, so by the reduced mass the stretch of a bond to one of its atoms is too low, by up to about half where that atom is much the lighter. Reactants and products are each at their lowest found, and apart, from runs that aren't among those timed here. Atoms count as bonded within 1.22 times the sum of their covalent radii plus 0.1 Å, and hollows of different stacking aren't told apart.", "search": "The learned potential PET-MAD began 18 scans and 40 guesses with the bonds half made, and refined the lowest, which it also tried at 24 other places. Another learned potential climbed from 32 copies of the lowest tops. DFT tried 3 of the lowest paths, and a lower one may exist. Moves between sites and conformers are taken to be faster than the step. One calculator jumped between all these structures, which is the likely cause of any warning on its trajectory's energy.", "known_errors": ["Against 15 barriers of small molecules on Ru, Rh, Ir and NiAl, derived from measurements (three are those of functionals that match molecular beams, one of them RPBE), the mean absolute error was 0.41 eV (46% of the mean size) in rev-vdW-DF2, 0.50 (55%) in r²SCAN+rVV10, 0.35 (39%) in optB88-vdW and 0.16 (18%) in RPBE. On average rev-vdW-DF2 put the 7 from the gas 0.56 eV (77%) too low, the 5 splittings on the surface 0.29 eV (31%) too low and the 3 recombinations 0.28 eV (22%) too high. In rev-vdW-DF2, 29 differences between them of over 0.2 eV (0.87 on average) were 58% off, and 86% had the right sign. So rev-vdW-DF2 missed our pass mark (0.2 eV and 25%, with differences under 50% off and 85% right in sign). RPBE met it. Trends between faces are barely tested. No measured case had a halogen, a precursor or a large ligand, or was on Mo or a silicide.", "A random 162 steps were searched again on PET-MAD alone, about three times as hard and from another seed. In rev-vdW-DF2 its top was over 0.1 eV lower (about 14% of a typical barrier) in 24, and that much higher in 11. Only 10 of the lower ones were converged saddles that lead to the products, and those were at most 0.5 eV lower.", "As a test of the program alone, VASP made r²SCAN+rVV10 single points on the same structures for 1099 steps of smaller fragments without spin. Its barriers differed from our DFT code's by a mean 0.004 eV (0.6% of their mean size), and by at most 0.03."], "outcome": "The top is a saddle that was converged on DFT's forces, with a negative curvature along its mode. DFT relaxations from its two sides gave the structures before and after it. Those could stop at 0.05 eV/Å, so either may be a shelf and no true minimum.", "top_above_the_reactants_eV": {"rev-vdW-DF2": 0.55, "r²SCAN+rVV10": 0.62, "optB88-vdW": 0.48, "RPBE": 0.53, "range": "0.14 eV, 26% of their mean size (0.14 eV without RPBE)"}, "reaction_energy_eV": {"rev-vdW-DF2": -2.01, "r²SCAN+rVV10": -2.43, "optB88-vdW": -2.05, "RPBE": -1.91, "range": "0.52 eV, 25% of their mean size (0.42 eV without RPBE)", "signs": "agree"}, "rates": {"about": "By transition-state theory, at kT/h over the highest in free energy of the top and the two sides, with no tunnelling, diffusion or count of equivalent paths. Where two fragments meet, a constant is per site, and is to be multiplied by both coverages. The adsorbate's atoms vibrate harmonically on a rigid slab, with imaginary modes and those under 50 cm⁻¹ raised to that, which understates the entropy of what is loosely bound.", "°C": [200, 300, 400], "forward": {"rev-vdW-DF2_zero_point_change_to_the_top_eV": -0.11, "rev-vdW-DF2_prefactor_over_the_top_at_300_°C_per_s": "1.7e+13", "log10_rate_constant_per_s": {"rev-vdW-DF2": [8.4, 9.4, 10.0], "r²SCAN+rVV10": [7.7, 8.7, 9.5], "optB88-vdW": [9.2, 10.0, 10.5], "RPBE": [8.7, 9.5, 10.2], "range": [1.5, 1.3, 1.0], "range_without_RPBE": [1.5, 1.3, 1.0]}}, "backward": {"rev-vdW-DF2_zero_point_change_to_the_top_eV": -0.03, "rev-vdW-DF2_prefactor_over_the_top_at_300_°C_per_s": "3.1e+13", "log10_rate_constant_per_s": {"rev-vdW-DF2": [-13.6, -8.8, -5.4], "r²SCAN+rVV10": [-18.8, -13.1, -9.1], "optB88-vdW": [-13.3, -8.5, -5.2], "RPBE": [-12.3, -7.8, -4.6], "range": [6.5, 5.3, 4.5], "range_without_RPBE": [5.5, 4.6, 3.9]}}}, "in_rev-vdW-DF2": {"apart": {"CH2OH*": "C to 1 Al; O to 1 Al", "CH2*": "C to 2 Al", "OH*": "O to 2 Al"}, "along_the_path": {"before": {"eV_against_the_top_on_the_structures_mesh": -0.55, "parting_C1–O4_Å": 1.52, "bonded": "C to 1 Al; O to 1 Al"}, "top": {"eV_against_the_top_on_the_structures_mesh": 0.0, "parting_C1–O4_Å": 2.16, "bonded": "C to 1 Al; O to 1 Al"}, "after": {"eV_against_the_top_on_the_structures_mesh": -1.68, "parting_C1–O4_Å": 3.27, "bonded": "C to 3 Al; O to 2 Al"}}, "at_the_top": {"bonds_to_the_slab_Å": {"C1–Al(s)": [1.97], "O4–Al(s)": [1.8]}, "own_bonds_Å": {"C1–H2": 1.1, "C1–H3": 1.1, "O4–H5": 0.98}, "bader_charge_e": -1.29, "bader_charges_e": {"C1": -0.64, "H2": 0.03, "H3": 0.05, "O4": -1.26, "H5": 0.54}, "work_function_eV": {"clean": 4.06, "with_it": 4.0}, "largest_move_of_a_slab_atom_Å": 0.41, "wavenumbers_cm-1": "276i 101 120 134 420 463 514 539 679 692 883 1324 2982 3072 3629", "structure_Å": "C1 0.00 0.00 2.12; H2 -0.27 -0.93 2.64; H3 0.22 0.81 2.82; O4 -2.10 0.52 2.11; H5 -2.59 -0.21 2.52; Al(s) 0.71 -0.13 0.29; Al(s) -2.18 0.73 0.32"}}, "run_times": ["a search for a fragment's poses with the learned potential PET-MAD (93 atoms): 161 s on 16 vCPUs (AMD EPYC).", "a search for a step's saddles with the learned potential PET-MAD (93 atoms): 987 s on 16 vCPUs (AMD EPYC).", "rev-vdW-DF2 search for a saddle and its ends in our DFT code, with the learned potential PET-MAD choosing the steps, 2 runs (93 atoms): 655 to 1,055 s each on 16 vCPUs (AMD EPYC).", "rev-vdW-DF2 relaxation of a slab in our DFT code (88 atoms): 45 s on 16 vCPUs (AMD EPYC).", "rev-vdW-DF2 single point on a slab in our DFT code, with a search for lower electronic states, 3 runs (88 to 93 atoms): 23 to 282 s each on 16 vCPUs (AMD EPYC).", "r²SCAN+rVV10 single point on a slab in our DFT code, with a search for lower electronic states, 2 runs (88 to 93 atoms): 96 to 188 s each on 16 vCPUs (AMD EPYC).", "optB88-vdW single point on a slab in our DFT code, with a search for lower electronic states, 2 runs (88 to 93 atoms): 29 to 52 s each on 16 vCPUs (AMD EPYC).", "RPBE single point on a slab in our DFT code, with a search for lower electronic states, 2 runs (88 to 93 atoms): 25 to 28 s each on 16 vCPUs (AMD EPYC).", "searches for saddles and their ends with a learned potential, and not DFT (93 atoms): 24 s on one shared H100.", "rev-vdW-DF2 force constants of an adsorbate by finite differences in our DFT code (93 atoms): 985 s on 16 vCPUs (AMD EPYC)."]}